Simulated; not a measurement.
{"formula": "La2CdCoO6", "space_group": "R-3", "property": "refractive index and optical absorption", "method": {"name": "r²SCAN+U by independent particles, moved to HSE06's gap, without excitons, local fields, phonons or spin–orbit coupling", "program": "dft", "known_error": "We have no test on magnets, and in our tests on 54 other crystals with direct gaps over 1.2 eV, it missed the refractive index measured below the gap by 3% on average."}, "notes": ["In a magnet one shift for all transitions is crude, and those within an ion's own shell, which colour many such crystals, are missing. r²SCAN+U misplaces the f levels of La, so the transitions from or to them are unreliable.", "The onsets share the error of HSE06's gap. In our tests on 44 magnetic insulators of 3d metals, HSE06 missed the measured gap, mostly an edge of absorption, by 0.7 eV on average, and was usually too wide.", "The remaining notes are on the crystal's structure and ground state.", "In our tests on oxides, the gap in r²SCAN with a U missed measured ones by 0.5 eV on average, and was about as often too wide as too narrow.", "r²SCAN+U can choose the wrong magnetic order, or give one to a crystal that really has none."], "values": {"refractive_index_at_long_wavelengths": 2.46, "electronic_permittivity": 6.05, "refractive_index_at_589_nm": 2.7, "refractive_index_at_589_nm_by_polarisation": {"across c": 2.71, "along c": 2.66}, "birefringence_at_long_wavelengths": 0.051, "birefringence_at_589_nm": 0.052, "abbe_number": 5.8, "onset_of_direct_absorption_at_1_per_μm_eV": 2.77, "onset_above_band_gap_eV": 0.0, "onset_of_direct_absorption_at_10_per_μm_eV": 2.91, "direct_absorption_at_589_nm_per_μm": 0, "efficiency_of_an_ideal_solar_cell_0.5_μm_thick_by_direct_absorption_percent": 7.5}, "structure": {"cell": {"a": 5.752, "c": 13.309}, "sites": [["La", "6c", 0, 0, 0.2561], ["Cd", "3a", 0, 0, 0], ["Co", "3b", 0, 0, 0.5], ["O", "18f", 0.0384, 0.4334, 0.2477]], "relaxed_in": "r²SCAN+U (U = 2.3 eV on Co)", "starting_structure": "a calculated one from the Alexandria database"}, "ground_state": {"method": "r²SCAN+U", "program": "dft", "energy_above_hull_meV_per_atom": 46, "magnetic_order": "antiferromagnetic"}, "notes_on_the_results": {"notes": ["Every transition is moved up by 0.91 eV, which makes the least direct gap 2.77 eV, as in HSE06. That is also its band gap.", "The transition across r²SCAN+U's least direct gap is weak: its Kane energy 2|p|²/m is 0.29 eV, as a mean over polarisations (0.39 across c and 0.09 along c). The first transition at that point whose mean Kane energy is 1 eV or more lies 2.82 eV higher.", "The polarisations' onsets lie close together: their spread, from where one reaches 1 per μm to where all do, is 0.02 eV.", "Up to 10 eV, the mean ε₂, smoothed by 0.1 eV, has peaks of 9.7 at 3.4 eV, 3.3 at 5.6 eV and 5.0 at 6.7 eV.", "Sunlight (AM1.5G) offers 3.3 mA/cm² above the band gap of 2.77 eV, of which a film 500 nm thick on a mirror, with no reflection at its front, absorbs 3.3. With only the radiative loss of a perfect absorber with that gap, a film's efficiency would be 7.5%."]}, "run_times": {"this_property": ["HSE06 single point with band energies (20 atoms, 32 k-points, bands at 1 k-point, spin-polarised): 1.9 min on 16 vCPUs (AMD EPYC).", "r²SCAN+U single point with independent-particle optics (20 atoms, 200 k-points, 210 bands, k·p interpolation between the k-points, spin-polarised): 1.8 min on 16 vCPUs (Intel Xeon).", "r²SCAN+U single point with independent-particle optics (20 atoms, 200 k-points, 1 k-point for the optics, 86 empty bands, spin-polarised): 78 s on 16 vCPUs (Intel Xeon).", "Together these used 80 vCPU-minutes."]}}